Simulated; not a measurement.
{"formula": "ZnMn3O10", "space_group": "P1", "property": "surface energy and band edges", "of": {"face": "(0 0 1)", "terminations": ["Zn, with 7 O at 0.57 Å beneath it as cut", "6 O, with Zn at 2.04 Å beneath it as cut"]}, "method": {"name": "r²SCAN+U+rVV10 (U = 1.7 eV on Mn) on a slab", "program": "dft"}, "notes": ["The cut breaks 2.0 Zn–O (2.36 Å) bonds per nm², for the two new faces together.", "The slab's two sides differ, so its energy and stress are their means, and any pair of numbers is in the order of the terminations.", "With a U, the d or f electrons at a face may have several states, and no other was sought.", "The slab is bare and stoichiometric. A learned potential (PET-OMat) chose its cut.", "The remaining notes are on the crystal's structure and ground state.", "In our tests on oxides, the gap in r²SCAN with a U missed measured ones by 0.5 eV on average, and was about as often too wide as too narrow.", "r²SCAN+U+rVV10 can choose the wrong magnetic order, or give one to a crystal that really has none."], "caution": "Some of these results are doubtful; see the notes after them.", "values": {"mean_surface_energy_J_per_m2": null, "ionisation_energy_eV": null, "electron_affinity_eV": null}, "structure": {"cell": {"a": 7.564, "b": 7.569, "c": 7.898, "alpha": 66.35, "beta": 84.08, "gamma": 60.12}, "sites": [["Zn", "1a", 0, 0, 0], ["Zn", "1a", 0.0613, 0.7895, 0.432], ["Mn", "1a", 0.1736, 0.1791, 0.2162], ["Mn", "1a", 0.3163, 0.4668, 0.2145], ["Mn", "1a", 0.4589, 0.7516, 0.2154], ["Mn", "1a", 0.6029, 0.0371, 0.2156], ["Mn", "1a", 0.7452, 0.3234, 0.2141], ["Mn", "1a", 0.8884, 0.61, 0.2141], ["O", "1a", 0.0618, 0.3973, 0.716], ["O", "1a", 0.0653, 0.7035, 0.0684], ["O", "1a", 0.1444, 0.3565, 0.3483], ["O", "1a", 0.2201, 0.016, 0.0725], ["O", "1a", 0.2604, 0.6656, 0.7101], ["O", "1a", 0.3124, 0.6143, 0.3594], ["O", "1a", 0.3466, 0.2904, 0.0842], ["O", "1a", 0.427, 0.9247, 0.3499], ["O", "1a", 0.4452, 0.5632, 0.7214], ["O", "1a", 0.4866, 0.5822, 0.0806], ["O", "1a", 0.5742, 0.2089, 0.348], ["O", "1a", 0.6346, 0.8639, 0.0817], ["O", "1a", 0.7157, 0.4976, 0.3459], ["O", "1a", 0.7481, 0.175, 0.0695], ["O", "1a", 0.7816, 0.051, 0.7244], ["O", "1a", 0.8129, 0.8878, 0.7058], ["O", "1a", 0.8429, 0.7713, 0.3596], ["O", "1a", 0.9176, 0.4333, 0.0807], ["O", "1a", 0.9707, 0.3049, 0.7151], ["O", "1a", 0.996, 0.0871, 0.3607]], "relaxed_in": "r²SCAN+U+rVV10 (U = 1.7 eV on Mn)", "starting_structure": "a calculated one from the Alexandria database", "slab": {"atoms": 84, "thickness_A": 21.5, "surface_cell": {"a": 7.56, "b": 7.57, "gamma": 119.9}}}, "ground_state": {"method": "r²SCAN+U+rVV10", "program": "dft", "energy_above_hull_meV_per_atom": 77, "magnetic_order": "ferromagnetic"}, "notes_on_the_results": {"notes": ["As cut, the slab has an electric field inside, from a polar cut or from charge that passes between its sides, and it wasn't relaxed. Another termination of this face needn't have one. Such a field tilts a slab's levels, and makes its energy depend on its thickness. So its figures are unreliable, and none is given as a value.", "The remaining notes are on the crystal's structure and ground state.", "The crystal's relaxation moved far from the starting structure.", "The crystal's relaxation began in space group R-3 with 28 atoms in the primitive cell, and didn't keep that symmetry.", "The crystal holds O₂ or O₃ units that are hardly reduced. They gain from oxygen's fitted energy without having reacted, so it looks more stable than it is."], "on_the_method": {"known_error": "None applies, since it gives no value."}}, "run_times": {"this_property": ["The learned potential PET-OMat, first guess at the structure, which DFT may not use (28 atoms): 27 s on 4 vCPUs (Intel Xeon).", "The learned potential PET-OMat, screening and relaxations of candidate slabs, 3 runs: from 3.4 min (at most 96 atoms, 1 face) to 11 min (at most 96 atoms, 12 faces) on 16 vCPUs (Intel Xeon), summing to 22 min.", "r²SCAN+U+rVV10 single point, 5 runs (spin-polarised): from 31 s (28 atoms, 36 k-points) to 4.4 min (140 atoms, 6 k-points, cell with vacuum) on 16 vCPUs (Intel Xeon), summing to 10 min.", "r²SCAN+U+rVV10 single point with band energies (28 atoms, 3×3×3 k-mesh, bands at 1 k-point, spin-polarised): 23 s on 16 vCPUs (Intel Xeon).", "HSE06 single point with band energies (28 atoms, 3×3×3 k-mesh, bands at 4 k-points, spin-polarised): 2.0 min on 16 vCPUs (Intel Xeon).", "Together these used 9.4 vCPU-hours.", "These runs were for 3 cuts of its faces together."]}}